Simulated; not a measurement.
{"formula": "Cs2ZnGe3Se8", "space_group": "P2_12_12_1", "property": "formation and cohesive energy", "units": {"formation energy": "eV per atom", "cohesive energy": "eV per atom"}, "notes": ["The measured volume is a single paper's, mostly at room temperature, and other papers' can differ from it by 1 or 2%.", "These energies are for 0 K, without zero-point motion, and without spin–orbit coupling unless their method names it.", "The starting structure is a measured one from the Crystallography Open Database, with 56 atoms in the primitive cell.", "A method without structure_from relaxed the crystal itself. Its time sums all of its runs on this crystal, with any search of magnetic orders. A method with structure_from starts from that ground state, whose runs its time leaves out, and so does one with relaxed_again_from, which then relaxes the crystal by its own method. Runs on elements and free atoms, which many crystals share, are mostly left out too. Machines differ, so like runs' times can differ severalfold. K-points are counted before symmetry."], "caution": "Some of these results are doubtful; see the notes after them.", "calculated": {"the local density approximation": [{"method": "LDA", "program": "our DFT code", "notes": ["Its PAW files were made for PBE, and in tests two programs' LDA formation energies typically differed by 0.01 eV per atom, and by 0.02 in oxides."], "values": {"formation energy": -0.625}, "volume_above_measured_percent": -8.5, "vCPU_hours": 1.2, "longest_run": "Our DFT code, LDA single point (56 atoms, 36 k-points): 81 s on 16 vCPUs (AMD EPYC)"}], "GGAs": [{"method": "AM05", "program": "VASP 6.6.1", "caution": "Some of these results are doubtful; see the notes after them.", "values": {"formation energy": -0.648}, "volume_above_measured_percent": 10.5}, {"method": "BLYP", "program": "our DFT code", "caution": "Some of these results are doubtful; see the notes after them.", "values": {"formation energy": -0.674}, "volume_above_measured_percent": 27.9, "vCPU_hours": 2.6, "longest_run": "Our DFT code, BLYP relaxation (56 atoms, 6 k-points, 9 steps): 2.5 min on 16 vCPUs (Intel Xeon)"}, {"method": "PBE", "program": "VASP 6.6.1", "values": {"formation energy": -0.66}, "volume_above_measured_percent": 13.5}, {"method": "PBE", "program": "our DFT code", "values": {"formation energy": -0.662}, "volume_above_measured_percent": 13.3, "vCPU_hours": 1.6, "longest_run": "Our DFT code, PBE single point with band energies (56 atoms, 6 k-points, bands at 30 k-points): 2.0 min on 16 vCPUs (AMD EPYC)"}, {"method": "PBEsol", "program": "our DFT code", "values": {"formation energy": -0.631}, "volume_above_measured_percent": -0.9, "vCPU_hours": 1.4, "longest_run": "Our DFT code, PBEsol single point with band energies (56 atoms, 8 k-points, bands at 27 k-points): 70 s on 16 vCPUs (AMD EPYC)"}, {"method": "PBEsol", "program": "VASP 6.6.1", "values": {"formation energy": -0.629}, "volume_above_measured_percent": -1.0}, {"method": "revPBE", "program": "our DFT code", "caution": "Some of these results are doubtful; see the notes after them.", "values": {"formation energy": -0.651}, "volume_above_measured_percent": 26.7, "vCPU_hours": 2.1, "longest_run": "Our DFT code, revPBE single point with band energies (56 atoms, 6 k-points, bands at 30 k-points): 2.1 min on 16 vCPUs (AMD EPYC)"}, {"method": "RPBE", "program": "our DFT code", "caution": "Some of these results are doubtful; see the notes after them.", "values": {"formation energy": -0.65}, "volume_above_measured_percent": 28.7, "vCPU_hours": 1.9, "longest_run": "Our DFT code, RPBE single point with band energies (56 atoms, 6 k-points, bands at 30 k-points): 93 s on 16 vCPUs (AMD EPYC)"}], "GGAs with dispersion forces": [{"method": "BEEF-vdW", "program": "VASP 6.6.1", "values": {"formation energy": -0.677}, "volume_above_measured_percent": 13.7}, {"method": "optB86b-vdW", "program": "VASP 6.6.1", "values": {"formation energy": -0.651}, "volume_above_measured_percent": -0.9}, {"method": "optB88-vdW", "program": "VASP 6.6.1", "values": {"formation energy": -0.666}, "volume_above_measured_percent": 1.3}, {"method": "PBE+D3", "program": "our DFT code", "values": {"formation energy": -0.636}, "volume_above_measured_percent": -1.3, "vCPU_hours": 1.2, "longest_run": "Our DFT code, PBE+D3 single point with band energies (56 atoms, 8 k-points, bands at 27 k-points): 69 s on 16 vCPUs (AMD EPYC)"}, {"method": "rev-vdW-DF2", "program": "VASP 6.6.1", "values": {"formation energy": -0.64}, "volume_above_measured_percent": -0.3}, {"method": "revPBE+D3", "program": "our DFT code", "values": {"formation energy": -0.615}, "volume_above_measured_percent": -3.0, "vCPU_hours": 1.5, "longest_run": "Our DFT code, revPBE+D3 relaxation (56 atoms, 6 k-points, 8 steps): 1.7 min on 16 vCPUs (AMD EPYC)"}, {"method": "rVV10", "program": "VASP 6.6.1", "values": {"formation energy": -0.629}, "volume_above_measured_percent": 1.5}, {"method": "vdW-DF-cx", "program": "VASP 6.6.1", "values": {"formation energy": -0.641}, "volume_above_measured_percent": -2.5}, {"method": "vdW-DF2", "program": "VASP 6.6.1", "values": {"formation energy": -0.656}, "volume_above_measured_percent": 12.9}, {"method": "vdW-DF3-opt2", "program": "VASP 6.6.1", "values": {"formation energy": -0.635}, "volume_above_measured_percent": -1.9}], "meta-GGAs": [{"method": "LAK", "program": "VASP 6.6.1", "values": {"formation energy": -0.761}, "volume_above_measured_percent": 7.7}, {"method": "MS2", "program": "VASP 6.6.1", "values": {"formation energy": -0.702}, "volume_above_measured_percent": 6.3}, {"method": "revTPSS", "program": "VASP 6.6.1", "notes": ["In our tests this functional took one or more elements, which it isn't run on, to energies that seem too low by over 0.1 eV per atom. A compound could do the same."], "values": {"formation energy": -0.688}, "volume_above_measured_percent": 7.9}, {"method": "r²SCAN", "program": "our DFT code", "values": {"formation energy": -0.769, "cohesive energy": 3.25}, "volume_above_measured_percent": 5.6, "vCPU_hours": 1.6, "longest_run": "Our DFT code, r²SCAN relaxation (56 atoms, 6 k-points, 7 steps): 1.8 min on 16 vCPUs (AMD EPYC)"}, {"method": "r²SCAN", "program": "VASP 6.6.1", "values": {"formation energy": -0.768, "cohesive energy": 3.25}, "volume_above_measured_percent": 5.4}, {"method": "r²SCAN+D3", "program": "our DFT code", "values": {"formation energy": -0.762}, "volume_above_measured_percent": 0.0, "vCPU_hours": 1.7, "longest_run": "Our DFT code, r²SCAN+D3 single point with band energies (56 atoms, 8 k-points, bands at 27 k-points): 1.7 min on 16 vCPUs (AMD EPYC)"}, {"method": "r²SCAN+D4", "program": "our DFT code", "values": {"formation energy": -0.755}, "volume_above_measured_percent": 1.6, "vCPU_hours": 1.7, "longest_run": "Our DFT code, r²SCAN+D4 single point (56 atoms, 45 k-points): 86 s on 16 vCPUs (AMD EPYC)"}, {"method": "r²SCAN+rVV10", "program": "our DFT code", "values": {"formation energy": -0.763, "cohesive energy": 3.41}, "volume_above_measured_percent": -0.9, "vCPU_hours": 2.2, "longest_run": "Our DFT code, r²SCAN+rVV10 single point with band energies (56 atoms, 8 k-points, bands at 28 k-points): 2.6 min on 16 vCPUs (AMD EPYC)"}, {"method": "r²SCAN-L", "program": "VASP 6.6.1", "notes": ["In our tests this functional took one or more elements, which it isn't run on, to energies that seem too low by over 0.1 eV per atom. A compound could do the same."], "values": {"formation energy": -0.73}, "volume_above_measured_percent": 4.7}, {"method": "SCAN", "program": "VASP 6.6.1", "values": {"formation energy": -0.729}, "volume_above_measured_percent": 3.6}], "hybrid functionals": [{"method": "B3LYP", "program": "our DFT code", "caution": "Some of these results are doubtful; see the notes after them.", "values": {"formation energy": -0.763}, "volume_above_measured_percent": 21.8, "vCPU_hours": 8.9, "longest_run": "Our DFT code, B3LYP single point with band energies (56 atoms, 4 k-points, bands at 1 k-point): 4.4 min on 32 vCPUs (AMD EPYC)"}, {"method": "HSE06", "program": "our DFT code", "values": {"formation energy": -0.753}, "volume_above_measured_percent": 11.0, "vCPU_hours": 6.2, "longest_run": "Our DFT code, r²SCAN relaxation (56 atoms, 45 k-points, 7 steps): 4.2 min on 16 vCPUs (AMD EPYC)"}, {"method": "HSE06+D3", "program": "our DFT code", "values": {"formation energy": -0.76}, "volume_above_measured_percent": -5.2, "vCPU_hours": 6.5, "longest_run": "Our DFT code, r²SCAN+rVV10 relaxation (56 atoms, 45 k-points, 7 steps): 5.6 min on 16 vCPUs (AMD EPYC)"}, {"method": "HSEsol", "program": "our DFT code", "values": {"formation energy": -0.746}, "volume_above_measured_percent": 1.5, "vCPU_hours": 373, "longest_run": "Our DFT code, HSEsol single point with band energies, unfinished (56 atoms, 4 k-points, bands at 2 k-points): 10 h on 32 vCPUs (AMD EPYC)"}, {"method": "PBE0", "program": "our DFT code", "values": {"formation energy": -0.763}, "volume_above_measured_percent": 10.5, "vCPU_hours": 6.6, "longest_run": "Our DFT code, r²SCAN relaxation (56 atoms, 45 k-points, 7 steps): 4.0 min on 16 vCPUs (AMD EPYC)"}, {"method": "r²SCAN0", "program": "our DFT code", "values": {"formation energy": -0.829}, "volume_above_measured_percent": 5.2, "vCPU_hours": 8.2, "longest_run": "Our DFT code, r²SCAN relaxation (56 atoms, 45 k-points, 7 steps): 4.5 min on 16 vCPUs (AMD EPYC)"}, {"method": "r²SCANh", "program": "our DFT code", "values": {"formation energy": -0.796}, "volume_above_measured_percent": 5.5, "vCPU_hours": 8.6, "longest_run": "Our DFT code, r²SCANh relaxation (56 atoms, 2 k-points, 7 steps): 4.7 min on 32 vCPUs (AMD EPYC)"}]}, "without_a_value": [{"methods": ["HSE06 in VASP"], "why": "It gave no result. The cell is over our size limit for HSE06 in VASP, which counts its volume, electrons and k-points."}, {"methods": ["r²SCAN in ABINIT"], "why": "It gave no result. Our own script stopped ABINIT's run of band energies, because its log had been silent for 30 minutes. But ABINIT logs only the first k-point of such a run, so it was probably still working. That is listed as an error, though the stop was ours."}, {"methods": ["OFR2 in VASP"], "why": "Our set-up doesn't run it."}], "notes_on_the_results": {"notes_on_several_methods": [{"methods": ["AM05", "BLYP", "revPBE", "RPBE", "B3LYP"], "note": "Its relaxation moved far from the starting structure, so its bonding may differ from the real crystal's."}]}}